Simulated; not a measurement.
{"formula": "SrCa2SnS4", "space_group": "P2/m", "property": "relaxed structure and formation energy", "method": {"name": "r²SCAN+rVV10", "program": "dft", "known_error": "On compounds with a large volume per atom in our tests, it missed measured formation enthalpies by 0.06 eV per atom and volumes by 1.7% on average. Its competing phases and elements may have used any of our builds. Put on one zero, their energies agreed within 0.13 meV per atom in nine of ten, but about one magnetic run in fifty ended in another state."}, "notes": ["A learned potential took the relaxation's first steps, and DFT finished it. No distortion of lower symmetry was looked for, except any that an order of spins or orbitals brings, so the crystal may be unstable against one.", "The values with spin–orbit coupling rest on a further run, with no atom moved. All the others leave it out.", "The hull is built from a list of measured and predicted phases of these elements, in the same method. Most of those were relaxed by a learned potential and then loosely by DFT, which in a few left the potential's cell as it was.", "A label such as Ca1 counts that element's sites, in the structure's order.", "Our list of phases has no other structure of this formula, so none was compared.", "The gap in r²SCAN+rVV10 is typically 20 to 30% too narrow, by our tests."], "values": {"formation_energy_eV_per_atom": -1.944, "energy_above_hull_meV_per_atom": 55, "cohesive_energy_eV_per_atom": 4.71, "band_gap_eV": 2.03, "gap_is_direct": false, "least_direct_gap_eV": 2.31, "density_g_per_cm3": 3.52, "volume_Å3_per_atom": 24.47, "magnetic_order": "none", "formation_energy_with_spin_orbit_eV_per_atom": -1.94, "band_gap_with_spin_orbit_eV": 2.03, "least_direct_gap_with_spin_orbit_eV": 2.27, "dimensions_of_bonding": 3, "is_polar": false, "nearest_neighbours_Å": {"Ca–S": 2.85, "Sn–S": 2.94, "Sr–S": 2.96}, "neighbours": {"Sr": "6 S at 2.96 Å [SrS₆ octahedron]", "Ca1": "6 S at 2.86 Å [CaS₆ octahedron]", "Ca2": "6 S at 2.85 Å [CaS₆ octahedron]", "Sn": "6 S at 2.94 Å [SnS₆ octahedron]", "S1": "3 Ca (1 at 2.85 and 2 at 2.86 Å), 2 Sn at 2.94 Å and 1 Sr at 2.96 Å", "S2": "3 Ca (2 at 2.85 and 1 at 2.86 Å), 1 Sn at 2.94 Å and 2 Sr at 2.96 Å"}, "lowest_mixture_of_other_formulas": [{"formula": "CaS", "space_group": "Fm-3m", "share_of_atoms": 0.5, "formation_energy_eV_per_atom": -2.485, "structure_is_from": "the Materials Project"}, {"formula": "SrSnS2", "space_group": "P2_1/c", "share_of_atoms": 0.5, "formation_energy_eV_per_atom": -1.512, "structure_is_by_analogy": true}], "energy_above_that_mixture_meV_per_atom": 55}, "structure": {"cell": {"a": 7.083, "b": 4.096, "c": 7.151, "beta": 109.34}, "sites": [["Sr", "1a", 0, 0, 0], ["Ca", "1f", 0, 0.5, 0.5], ["Ca", "1g", 0.5, 0, 0.5], ["Sn", "1e", 0.5, 0.5, 0], ["S", "2m", 0.2481, 0, 0.7381], ["S", "2n", 0.2561, 0.5, 0.2628]], "relaxed_in": "r²SCAN+rVV10", "before_relaxation": {"source": "a calculated one from the Alexandria database", "space_group": "P2/m", "cell": {"a": 7.145, "b": 4.13, "c": 7.201, "beta": 109.37}, "sites": [["Sr", "1a", 0, 0, 0], ["Ca", "1f", 0, 0.5, 0.5], ["Ca", "1g", 0.5, 0, 0.5], ["Sn", "1e", 0.5, 0.5, 0], ["S", "2m", 0.2475, 0, 0.7377], ["S", "2n", 0.2559, 0.5, 0.2627]]}}, "notes_on_the_results": {"notes": ["Through its 6 S, Sr shares edges with 2 Sr, 6 Ca and 4 Sn, and corners with 6 Ca. Through its 6 S, Ca1 shares edges with 4 Sr, 6 Ca and 2 Sn, and corners with 6 Sn. Through its 6 S, Ca2 shares edges with 2 Sr, 6 Ca and 4 Sn, and corners with 6 Sr. Through its 6 S, Sn shares edges with 4 Sr, 6 Ca and 2 Sn, and corners with 6 Ca.", "The formation energy is relative to fcc Sr (ferromagnetic in r²SCAN+rVV10, unlike the real metal; the moments lower that metal by about 8 meV per Sr atom), fcc Ca, grey Sn and orthorhombic S₈.", "No moments survive from a start with parallel spins.", "The band gap is indirect, from the zone-boundary point k = (0, 0, 0.5) to Γ. The least direct gap lies at the zone-boundary point k = (0.5, 0, 0). Here k is in the reciprocal axes of the conventional cell."]}, "run_times": {"relaxation_and_ground_state": ["The learned potential PET-MAD, first guess at the structure, which DFT may not use (8 atoms): 13 s on 4 vCPUs (Intel Xeon).", "r²SCAN+rVV10 single point, 2 runs (8 atoms): 7 s (32 k-points) and 12 s (54 k-points, spin-polarised) on 4 vCPUs (AMD EPYC).", "r²SCAN+rVV10 relaxation (8 atoms, 54 k-points, 5 steps): 12 s on 4 vCPUs (AMD EPYC).", "r²SCAN+rVV10 relaxation (8 atoms, 224 k-points, 2 steps): 8 s on 16 vCPUs (AMD EPYC).", "r²SCAN+rVV10 single point with band energies (8 atoms, 54 k-points, bands at 114 k-points): 9 s on 16 vCPUs (AMD EPYC).", "r²SCAN+rVV10 single point with band energies (8 atoms, 54 k-points, bands at 54 k-points): 12 s on 4 vCPUs (AMD EPYC).", "r²SCAN+rVV10+SOC single point with band energies (8 atoms, 32 k-points, bands at 11 k-points): 7 s on 16 vCPUs (AMD EPYC).", "Together these used 10 vCPU-minutes."]}}